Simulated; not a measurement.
{"formula": "CsBiGeS4", "space_group": "P2_1/c", "property": "surface energy and band edges", "of": {"face": "(0 0 1)", "termination": "Cs, with S at 1.01 Å beneath it as cut"}, "method": {"name": "r²SCAN+rVV10 on a slab, with HSE06 for the band edges that are marked so", "program": "dft", "known_error": "In our tests on ten faces, ionisation energies were on average 0.4 eV off in HSE06 and 0.8 in r²SCAN, and up to 1.1 and 1.7 too low (MgO), and seven faces' affinities 0.3 and 0.4 eV off on average, and up to 0.9 and 1.2; the surface energy is untested."}, "notes": ["The cut breaks 17.9 Cs–S (3.57 to 4.31 Å) bonds per nm², for the two new faces together.", "The slab is bare and stoichiometric. A learned potential (PET-OMat) chose its cut and starting positions, from which r²SCAN+rVV10 relaxed it, with its middle held. A reconstruction may have been missed.", "The remaining notes are on the crystal's structure and ground state.", "Without spin–orbit coupling, the gap in r²SCAN+rVV10 of a compound of Pb, Bi or Po can be far wider than the real one, as it is in PbTe and Bi₂Te₃.", "With spin–orbit coupling a gap in r²SCAN+rVV10 is usually too narrow, so it needn't be nearer the real one than the gap without."], "structure": {"cell": {"a": 6.543, "b": 6.847, "c": 18.995, "beta": 111.41}, "sites": [["Cs", "4e", 0.2103, 0.2523, 0.4667], ["Bi", "4e", 0.3166, 0.7054, 0.2766], ["Ge", "4e", 0.1228, 0.2267, 0.6621], ["S", "4e", 0.1471, 0.1689, 0.7806], ["S", "4e", 0.2267, 0.7547, 0.4096], ["S", "4e", 0.3127, 0.5157, 0.1402], ["S", "4e", 0.3007, 0.008, 0.1496]], "relaxed_in": "r²SCAN+rVV10", "starting_structure": "a measured one from the Crystallography Open Database", "slab": {"atoms": 56, "thickness_A": 35.4, "surface_cell": {"a": 6.54, "b": 6.85, "gamma": 90.0}}}, "values": {"surface_energy_J_per_m2": 0.24, "ionisation_energy_eV": 3.99, "electron_affinity_eV": 1.88, "ionisation_energy_hse06_eV": 4.29, "electron_affinity_hse06_eV": 1.71, "gap_at_face_eV": 2.11, "tensile_surface_stress_averaged_over_directions_N_per_m": 0.1, "outer_atoms_move_out_from_slab_middle_A": {"Cs": -0.18}}, "ground_state": {"method": "r²SCAN+rVV10", "program": "dft", "energy_above_hull_meV_per_atom": 0, "magnetic_order": "none"}, "notes_on_the_results": {"notes": ["The values leave out spin–orbit coupling, which takes the crystal's gap from 2.11 to 1.74 eV, and can move both band edges."]}, "run_times": {"this_property": ["The learned potential PET-OMat, first guess at the structure, which DFT may not use (28 atoms): 15 s on 4 vCPUs (AMD EPYC).", "The learned potential PET-OMat, screening and relaxations of candidate slabs, 3 runs (at most 128 atoms): from 1.8 min (1 face) to 12 min (14 faces) on 16 vCPUs (AMD EPYC), summing to 17 min.", "r²SCAN+rVV10 relaxation in a fixed cell, 2 runs (cell with vacuum, 7 steps): 98 s (28 atoms, 9 k-points) and 2.0 min (56 atoms, 3 k-points) on 4 vCPUs (Intel Xeon 6975P-C).", "r²SCAN+rVV10 relaxation in a fixed cell, 3 runs (cell with vacuum): from 48 s (56 atoms, 9 k-points, 2 steps) to 2.8 min (84 atoms, 3 k-points, 9 steps) on 16 vCPUs (Intel Xeon), summing to 4.9 min.", "r²SCAN+rVV10 relaxation in a fixed cell (56 atoms, 3 k-points, cell with vacuum, 8 steps): 5 s on one H100 GPU.", "r²SCAN+rVV10 single point, 5 runs (28 atoms): from 37 s (24 k-points) to 62 s (12 k-points, cell with vacuum) on 4 vCPUs (Intel Xeon), summing to 3.7 min.", "r²SCAN+rVV10 single point, 5 runs (cell with vacuum): from 18 s (56 atoms, 2 k-points) to 1.8 min (84 atoms, 8 k-points) on 16 vCPUs (Intel Xeon), summing to 4.3 min.", "r²SCAN+rVV10 single point, 2 runs (56 atoms, cell with vacuum): 4 s (6 k-points) and 4 s (8 k-points) on one H100 GPU.", "r²SCAN+rVV10 single point with band energies, 4 runs: from 19 s (28 atoms, 18 k-points, bands at 1 k-point) to 2.5 min (84 atoms, 8 k-points, bands at 17 k-points, cell with vacuum) on 16 vCPUs (Intel Xeon), summing to 6.5 min.", "r²SCAN+rVV10 single point with band energies (28 atoms, 12 k-points, bands at 1 k-point): 33 s on 4 vCPUs (Intel Xeon).", "HSE06 single point with band energies (28 atoms, 12 k-points, bands at 2 k-points): 53 s on 32 vCPUs (Intel Xeon).", "HSE06 single point, 3 runs (cell with vacuum): from 41 s (28 atoms, 4 k-points) to 2.0 min (56 atoms, 2 k-points) on 16 vCPUs, summing to 3.6 min.", "Together these used 11 vCPU-hours and 13 s of an H100.", "These runs were for 3 cuts of its faces together."]}}